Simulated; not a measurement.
{"formula": "La10Al5Br4", "space_group": "I4/mcm", "property": "orbital make-up of the electronic states", "method": {"name": "r²SCAN+rVV10, with Löwdin's projections of the states", "program": "our DFT code", "known_error": "In our tests on 61 crystals, our DFT code and VASP agreed within 0.05 eV on a centre and 1 point on a share nine times in ten, but another choice of orbitals often changes a share by 10 to 60% of itself, and typically moves a centre by 0.1 eV, or by 0.3 for an early metal's d and 0.7 for a metal's p."}, "notes": ["Our DFT code projects the states on free atoms' orbitals, made orthogonal by Löwdin's method, and our own script averages over energy, so counts and shares are approximate."], "caution": "The crystal's structure or ground state is in some doubt; see the notes after the results.", "structure": {"cell": {"a": 8.252, "c": 32.943}, "sites": [["La", "8f", 0, 0, 0.1531], ["La", "16l", 0.1695, 0.6695, 0.2029], ["La", "16l", 0.1713, 0.6713, 0.0714], ["Al", "4a", 0, 0, 0.25], ["Al", "16l", 0.1181, 0.6181, 0.3655], ["Br", "8f", 0, 0, 0.0558], ["Br", "8h", 0.3578, 0.8578, 0]], "relaxed_in": "r²SCAN+rVV10", "starting_structure": "a measured one from the Crystallography Open Database"}, "values": {"filled_shells": null, "shares_at_the_fermi_level_percent": null}, "ground_state": {"method": "r²SCAN+rVV10", "program": "our DFT code", "energy_above_hull_meV_per_atom": 0, "magnetic_order": "ferrimagnetic", "kind_of_order_is_decided_in_this_method": false}, "notes_on_the_results": {"notes": ["A run for this analysis departs from the ground state's: a moment differs by 0.19 μB. So one of the two isn't converged, or they are in different states. For that reason its figures, which follow, don't count as the crystal's values. Filled states per atom, of the shells that this analysis covers, with their centre, and in brackets their mean energies around the 10% and the 90% mark: La 5d, 2.1 electrons at −1.65 eV (−5.38 to −0.29); La 4f, 0.1 electrons at −1.29 eV (−4.98 to −0.20); Al 3p, 2.2 electrons at −1.22 eV (−2.93 to −0.46); Br 4p, 5.2 electrons at −5.60 eV (−6.62 to −4.53). Energies are from the Fermi level, and states are counted down to −12 eV, or −17 for La 5d, Al 3p and Br 4p. A shell may have gaps between its marks, and a little weight in a distant band can pull either one far out. The d shell of La is wide enough to take in part of its neighbours' states, so its count can be too high. The f shell of La is empty in the free atom, so what is counted in it is mixed in from other states, and depends much on the projection.", "A run for this analysis departs from the ground state's: a moment differs by 0.19 μB. So one of the two isn't converged, or they are in different states. For that reason its figures, which follow, don't count as the crystal's values. States at the Fermi level, per eV and per atom of each element: La 5d 0.712, La 4f 0.067, Al 3p 0.212 and Br 4p 0.026. So the states there are 74% La 5d, 7% La 4f, 11% Al 3p, 1% Br 4p and 7% in other orbitals. The d shell of La is wide enough to take in part of its neighbours' states, so its share can be too high. The f shell of La is empty in the free atom, so its share depends much on the projection. All the states, of both spins, per eV and atom: 0.504 at the Fermi level. Below it they average 0.562 over 0.3 eV and 0.833 over 1.5 eV, and above it 0.609 and 1.081. Within 1.5 eV of the Fermi level, and averaged over about 0.1 eV, that density is highest (3.10) at the upper end of that range. It is lowest (0.50) at +0.05 eV.", "The remaining notes are on the crystal's structure and ground state.", "DFT often gives a metal weak moments that the real one lacks, so this one's may not be real."]}, "run_times": {"this_property": ["Our DFT code, r²SCAN+rVV10 single point with density of states, 2 runs (38 atoms, 8×8×8 k-mesh for the density of states, spin-polarised): 9.7 min (5×5×5 k-mesh) and 17 min (7×7×7 k-mesh) on 16 vCPUs (AMD EPYC)."]}}